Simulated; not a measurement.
{"formula": "BaLaAuSe3", "space_group": "Cmcm", "property": "spin–orbit splittings at the band edges", "method": {"name": "r²SCAN with spin–orbit coupling", "program": "dft", "known_error": "In our tests on 11 semiconductors with no atom heavier than tellurium, r²SCAN's split-off energies were typically 5% under the measured ones (in Carrier and Wei, arXiv:cond-mat/0403409), while its gaps are usually too narrow, and its spin splittings have had only one test against measurement (Sakano et al., arXiv:1205.3005)."}, "notes": ["The bands, and so the gap, were made self-consistent with spin–orbit coupling, with no atom moved.", "The crystal has an inversion, which with time reversal keeps every level twofold, so no band's spins are split.", "Coordinates of k are in the reciprocal axes of the conventional cell.", "The remaining notes are on the crystal's structure and ground state.", "The gap in r²SCAN+rVV10 is typically 20 to 30% too narrow, by our tests."], "structure": {"cell": {"a": 4.333, "b": 14.15, "c": 11.041}, "sites": [["Ba", "4c", 0, 0.2496, 0.25], ["La", "4a", 0, 0, 0], ["Au", "4c", 0, 0.5336, 0.25], ["Se", "4c", 0, 0.9194, 0.25], ["Se", "8f", 0, 0.3569, 0.5598]], "relaxed_in": "r²SCAN+rVV10", "starting_structure": "a calculated one from the Open Quantum Materials Database"}, "values": {"r²SCAN_gap_without_the_coupling_eV": 1.76, "r²SCAN_gap_with_the_coupling_eV": 1.71, "valence_top_at": "Γ", "conduction_bottom_at": "near k = (0, 0.83, 0)", "valence_split_off_energy_eV": 0.16, "valence_spin_splitting_meV": 0, "valence_spin_splitting_coefficient_α_eV_Å": 0, "conduction_spin_splitting_meV": 0, "conduction_spin_splitting_coefficient_α_eV_Å": 0}, "ground_state": {"method": "r²SCAN+rVV10", "program": "dft", "energy_above_hull_meV_per_atom": 9, "magnetic_order": "none"}, "notes_on_the_results": {"notes": ["Without the coupling, the valence edge at Γ has three levels within 180 meV. With it, the second pair of levels there lies 133 meV lower than the first, and the third 266 meV lower. That fits one threefold level which the crystal field has split, with a split-off energy of 158 meV, though the levels' orbitals weren't examined.", "Without the coupling, the conduction edge isn't a threefold level that lies clear of the other bands, so it gets no split-off energy."]}, "run_times": {"this_property": ["r²SCAN single point, 2 runs (12 atoms): 12 s (24 k-points) and 24 s (108 k-points) on 4 vCPUs (AMD EPYC).", "r²SCAN single point with band energies, 3 runs (12 atoms, 24 k-points): from 11 s (bands at 8 k-points) to 26 s (bands at 53 k-points) on 4 vCPUs (AMD EPYC), summing to 49 s.", "r²SCAN+SOC single point with band energies (12 atoms, 24 k-points, with a search for the band edges over many further k-points): 27 s on 16 vCPUs (AMD EPYC).", "Together these used 13 vCPU-minutes."]}}